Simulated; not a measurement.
{"title": "A matched pair for the selective deposition of Ru: Ru(tmm)(CO)₃, with SiMe₃(NMe₂) as the inhibitor, on hydroxylated SiGe and on SiO₂", "precursor": "Ru(tmm)(CO)₃ [tricarbonyl(trimethylenemethane)ruthenium]", "inhibitor": "SiMe₃(NMe₂) [(dimethylamino)trimethylsilane]", "co-reactant": "H₂ [hydrogen]", "series": ["Selective deposition: Ru(tmm)(CO)₃ [tricarbonyl(trimethylenemethane)ruthenium], after SiMe₃(NMe₂) [(dimethylamino)trimethylsilane], on two surfaces. The first is each member in turn, and the second is amorphous SiO₂ with 4.1 OH per nm²"], "method": "Plane-wave PAW DFT, on periodic slabs. Learned potentials quenched any glass and proposed the poses and paths, and r²SCAN+rVV10 refined the lowest, so it gives the structures, bond lengths and charges. The other functionals' energies are single points on those structures, with hybrids only where the slab has a gap. A lower pose or path may exist, and only a few sorts of first reaction were searched. On a layer those were up to three sorts at what is left of the surface, and one attack on the inhibitor.", "known_errors": "Such calculations failed our test of whether they predict a measured selectivity. A kinetic rule, which we fixed beforehand, turned their energies into a call of growth on one surface, on the other, or with no selectivity. It was right for 22 of 50 published cases (44%), where always saying “no selectivity” is right for 25. Of the 25 selective cases it got 6 and had 3 backwards, and it called 9 of the other 25 selective. Where all the functionals agreed it was right for 19 of 38. On 24 further cases it got 11, as does that same guess. This tests the slabs, the energies and that rule together, and says nothing of any one energy's accuracy. The simpler comparisons of rates that are given here weren't tested themselves, and neither they nor the methods' agreement should be read as a forecast of whether or where a film grows. Each surface is one small, ideal patch, which is taken to stay as it is. A rate is that of the most reactive site that was found, however scarce, so a face with few such sites can seem as reactive as one with many. Steps, grain boundaries, dirt, later reactions, the precursor's decomposition in the gas and the growth of nuclei are left out, so a ratio of first steps' rates isn't a film's selectivity. This method's transition states missed our check against measurements: r²SCAN+rVV10 put 18 of 19, mostly of small molecules on silicon and metals, lower against the gas than experiments do, and was off by 0.38 eV on average (76% of their mean size, or 3.7 decades in a rate at 250 °C), and rev-vdW-DF2 by 0.30 eV (59%). A second check judged r²SCAN+rVV10's mean errors by pass marks that we fixed beforehand. Its measurements are mostly of small molecules, and its desorptions mostly of weakly bound ones, near 200 K. The 55 free-energy barriers to desorption from metals were 22% off, mostly too high, which passes, but is no better than guessing one value for all (rev-vdW-DF2 was 30% off, mostly too low, and misses). Without Au and Ag r²SCAN+rVV10's error is 32%, which would miss. The 31 on bare oxides and graphite were 18% off, which passes (rev-vdW-DF2 was 29% off, and misses). The 20 prefactors of desorption were 1.5 decades off, mostly too high, which only just passes, but is no better than guessing one value for all. The 16 free-energy barriers to a first reaction on metals were 26% off, mostly too low, which misses (rev-vdW-DF2 was 26% off, mostly too low, and misses). The 14 free-energy barriers to a layer's decomposition on metals were 51% off, mostly too high, which misses, and is no better than guessing one value for all (rev-vdW-DF2 was 50% off, and misses). The worst was four times too high, in a perfect layer that left its fragments no free site, and 3 more layers gave no value. The 10 chances that a precursor reacts at a collision were 4.2 decades off, too high in 8, which misses, and is no better than guessing one value for all (rev-vdW-DF2 was 4.0 decades off, too high in 8, and misses). About half of those references are our estimates from the dose that saturates a face, whereas the calculation is for its best site. The 12 chances that H₂ or CH₄ reacts at a collision with a metal were 1.6 decades off, too high in 12, which passes (rev-vdW-DF2 was 1.0 decades off, too high in 10, and passes). The 43 full layers' densities were 27% off, which misses. On metals the outcome was right for 42 of 43 molecules that react on heating, and 18 of 27 that leave whole, which misses. Another 5 of its slowest cases hadn't ended. No rate was checked for a precursor of Mo, Ru or Hf, on a native oxide, or for any precursor on a layer. The SiO₂ slab isn't in its lowest form. The values here count from the slab as it was prepared, unless they say otherwise.", "definitions": "Energies are electronic ones, in eV, with no zero-point term. A binding energy, a top and a reaction energy count from the surface and the molecule apart, and are negative where they lie lower. A reaction's top is its highest saddle, or what stands in for one, and its products may lie higher still. Its barrier is that top above the whole molecule's bound state, as it's given. No barrier was searched between that state and the gas or a path's start, so the desorption barrier is taken as the binding's size. A reaction's values are those of the site where its path was followed, and its product may lie lower at another. A table of the fastest reaction's rates takes each method's own fastest at each temperature. But on a layer each reaction's way in from the gas was followed too, and gives the top where it's the harder step. A layer's loss counts from the intact layer, with any co-reactant apart. It's that of one of the better-held molecules, so a weaker one may go sooner, and the last ones later. A method that has no value for it is given r²SCAN+rVV10's in the fates. Those and the uptakes are a freshly dosed layer's, before any co-reactant. A star marks what is bound to the surface, and ·H a molecule or ligand that has taken up a hydrogen.", "rates": {"about": "Rates are by transition-state theory, from each named method's energies on r²SCAN+rVV10's structures, with a value for each temperature. The spread is the range of the methods' logarithms. rev-vdW-DF2 and optB88-vdW are close kin, so their agreement shows little. Gases are ideal, with their translation, rigid rotation, symmetry number and spin. Calculated vibrations are r²SCAN+rVV10's harmonic ones, of the whole molecule and of the surface's light atoms that it engages. A small imaginary one counts as real, and any under 50 cm⁻¹ is raised to that. Estimated vibrations come from a rule of ours, which turns a gas's rigid motions into soft vibrations and is fitted to calculated ones, so their prefactors are only typical ones. On 919 calculated states, most of them outside that fit, it misses the free energy's thermal part by 12% on average (about 13-fold in a rate at 280 °C), and by far more with bulky ligands, so it's shifted to match a like calculated state where there is one. For a bulky precursor that is bonded or reacting on an insulator's layer, that shift instead comes from fits of ours to how tightly its structure is held, made on about 4,000 calculated states. With each face left out in turn, they miss those states' thermal part by 5% on average (about threefold in a rate at 250 °C). They're less sure in the most crowded states, and at a top that is no saddle. Every site is taken to cover 0.2 nm², to match the calculated one, to ignore its neighbours and to trap each molecule that strikes it while it's empty. Desorption follows from that by detailed balance. “At once” marks a constant over kT/h, about 10¹³ s⁻¹, where this theory fails and no spread is given. A reaction's rate is how fast an unreacted site is converted for good, if that were its only reaction. A product can fall back until its by-product leaves, or until a further step uses it up, which is assumed to take a second. Only the time that a site spends unreacted is counted, so a rate can exceed that step's. A layer's group that leaves as a molecule counts as lost only once it's in the gas. The rate includes the wait for a molecule, so it can't exceed the collisions, and methods that all reach that limit may still differ on the barrier. Tunnelling, other conformers and a weakly bound molecule's free gliding are left out, so the spread isn't the whole error. These are single steps on an ideal face, and not rates of growth.", "celsius": [150, 250, 350], "pressures_Pa": {"precursor": 10, "inhibitor": 100, "co-reactant": 100}}, "surfaces": {"hydroxylated SiGe": {"is": "Si₀.₅Ge₀.₅(100), with OH on each dimer's Si and H on its Ge, on alternate sides of the row", "note": "The alloy is one random arrangement, with each layer half Ge and every dimer Si–Ge, whereas Ge gathers at a real face.", "slab's_band_edges_from_the_vacuum_eV": {"r²SCAN+rVV10": {"highest_filled": -4.72, "lowest_empty": -3.24}, "HSE06-D3(BJ)": {"highest_filled": -4.98, "lowest_empty": -3.09}}}, "SiO₂": {"is": "amorphous SiO₂ with 4.1 OH per nm²", "note": "This is one patch of 1.5 nm² of one glass, whose sites differ from each other and from other patches'. It has strained small rings, and hollows about 5 Å deep.", "its_form_here": "These are the values of another form of the surface, 0.02 eV below the prepared one in r²SCAN+rVV10, to which it relaxed once a molecule was taken off.", "slab's_band_edges_from_the_vacuum_eV": {"r²SCAN+rVV10": {"highest_filled": -7.92, "lowest_empty": -1.73}, "HSE06-D3(BJ)": {"highest_filled": -8.86, "lowest_empty": -1.55}}}}, "precursor_on_the_clean_surfaces": {"hydroxylated SiGe": {"cell": "1.22 nm², 84 atoms before the gas, 2×2 k-points and 540 eV", "whole_molecule": {"held_by": "2 hydrogen bonds between its O and the face's H", "shortest_distances_Å": {"its O to the face's H": 2.14}, "binding_energy_eV": {"r²SCAN+rVV10": -0.63, "rev-vdW-DF2": -0.56, "optB88-vdW": -0.74, "HSE06-D3(BJ)": -0.68, "ωB97M-V": -0.61, "spread": "0.18 eV (29%)"}, "vibrations": "calculated", "desorption": {"log10_prefactor_per_second_at_250_C": 17.5, "log10_rate_constant_per_second": {"r²SCAN+rVV10": [11.4, 12.6, "at once"], "rev-vdW-DF2": [12.2, "at once", "at once"], "optB88-vdW": [10.1, 11.6, 12.5], "HSE06-D3(BJ)": [10.8, 12.1, 13.0], "ωB97M-V": [11.6, 12.7, "at once"], "spread": [2.1, null, null]}}}, "fastest_reaction_by_r²SCAN+rVV10_at_250_C": {"equation": "O–H* + Ru(tmm)(CO)₃ → O–Ru(CO)₃(tmm·H)*", "doubts": ["Some of these results are doubtful; see the notes after them."], "sort": "addition of the face's O–H to its tmm ligand and its Ru", "lengths_at_its_top_Å": {"O–H, parting": 0.99, "H–C, forming": 1.86, "Ru–O, forming": 2.64}, "reaction_energy_eV": {"r²SCAN+rVV10": -0.95, "rev-vdW-DF2": -0.79, "optB88-vdW": -1.04, "HSE06-D3(BJ)": -0.91, "ωB97M-V": -0.99, "spread": "0.25 eV (26%)"}, "vibrations": "calculated", "log10_prefactor_per_second_at_250_C": 12.0, "notes_on_the_results": {"doubts": ["One of its bonds parts where no saddle was located, so its saddle is that of another stage.", "Its saddle is very loose, or another motion's.", "A path with a saddle 0.30 eV lower was passed over, for its poorer product or its other stages.", "Its reaction energy is that of a lower form of the product, to which no way was calculated."]}}, "other_reactions": [{"equation": "Ge–H* + Ru(tmm)(CO)₃ → Ge–Ru(CO)₃(tmm·H)*", "doubts": ["Some of these results are doubtful; see the notes after them."], "r²SCAN+rVV10": {"reaction_energy_eV": -1.58}, "notes_on_the_results": {"doubts": ["Its reaction energy is that of a lower form of the product, to which no way was calculated."]}}, {"equation": "Ru(tmm)(CO)₃ → Ru(tmm)(CO)₂* + CO", "r²SCAN+rVV10": {"reaction_energy_with_the_by_product_in_the_gas_eV": 0.93}}]}, "SiO₂": {"whole_molecule": {"held_by": "1 hydrogen bond between its O and the face's H", "shortest_distances_Å": {"its O to the face's H": 2.04}, "bader_charge_of_the_bound_molecule_e": 0.04, "binding_energy_eV": {"r²SCAN+rVV10": -0.86, "rev-vdW-DF2": -0.73, "optB88-vdW": -1.06, "HSE06-D3(BJ)": -0.93, "ωB97M-V": -0.89, "spread": "0.33 eV (38%)"}, "vibrations": "calculated", "desorption": {"log10_prefactor_per_second_at_250_C": 17.6, "log10_rate_constant_per_second": {"r²SCAN+rVV10": [8.8, 10.5, 11.6], "rev-vdW-DF2": [10.3, 11.7, 12.7], "optB88-vdW": [6.3, 8.5, 9.9], "HSE06-D3(BJ)": [7.9, 9.8, 11.0], "ωB97M-V": [8.4, 10.2, 11.4], "spread": [4.0, 3.2, 2.8]}}}, "fastest_reaction_by_r²SCAN+rVV10_at_250_C": {"equation": "O–H* + Ru(tmm)(CO)₃ → O–Ru(CO)₃(tmm·H)*", "doubts": ["Some of these results are doubtful; see the notes after them."], "sort": "addition of the face's O–H to its tmm ligand and its Ru", "lengths_at_its_top_Å": {"O–H, parting": 1.51, "H–C, forming": 1.3, "Ru–O, forming": 3.41}, "bader_charge_of_the_gas's_atoms_at_its_end_e": 0.73, "reaction_energy_eV": {"r²SCAN+rVV10": -1.23, "rev-vdW-DF2": -1.05, "optB88-vdW": -1.39, "HSE06-D3(BJ)": -1.19, "ωB97M-V": -1.33, "spread": "0.34 eV (28%)"}, "vibrations": "calculated", "log10_prefactor_per_second_at_250_C": 12.0, "notes_on_the_results": {"doubts": ["By r²SCAN+rVV10 at 250 °C its product mostly falls back, so its rate rests on the assumed further step, and would be higher if that is quicker.", "Its reaction energy is that of a lower form of the product, to which no way was calculated."]}}, "other_reactions": [{"equation": "Ru(tmm)(CO)₃ → Ru(tmm)(CO)₂* + CO", "doubts": ["Some of these results are doubtful; see the notes after them."], "r²SCAN+rVV10": {"reaction_energy_with_the_by_product_in_the_gas_eV": 0.93}, "notes_on_the_results": {"doubts": ["Its saddle is very loose, or another motion's."]}}]}}, "inhibitor_on_the_clean_surfaces": {"hydroxylated SiGe": {"cell": "1.22 nm², 84 atoms before the gas, 2×2 k-points and 540 eV", "whole_molecule": {"held_by": "1 hydrogen bond between its N and the face's H", "shortest_distances_Å": {"its N to the face's H": 1.64}, "binding_energy_eV": {"r²SCAN+rVV10": -0.86, "rev-vdW-DF2": -0.83, "optB88-vdW": -0.99, "HSE06-D3(BJ)": -0.9, "ωB97M-V": -0.83, "spread": "0.16 eV (19%)"}, "vibrations": "calculated", "desorption": {"log10_prefactor_per_second_at_250_C": 18.0, "log10_rate_constant_per_second": {"r²SCAN+rVV10": [8.9, 10.6, 11.8], "rev-vdW-DF2": [9.2, 10.9, 12.0], "optB88-vdW": [7.3, 9.4, 10.8], "HSE06-D3(BJ)": [8.4, 10.2, 11.5], "ωB97M-V": [9.3, 11.0, 12.1], "spread": [2.0, 1.6, 1.3]}}}, "fastest_reaction_by_r²SCAN+rVV10_at_250_C": {"equation": "O–H* + SiMe₃(NMe₂) → O–SiMe₃* + HNMe₂", "sort": "exchange of its NMe₂ with the face's O–H", "lengths_at_its_top_Å": {"O–H, parting": 1.69, "H–N, forming": 1.04, "Si–O, forming": 2.31}, "reaction_energy_with_the_by_product_in_the_gas_eV": {"r²SCAN+rVV10": -1.01, "rev-vdW-DF2": -0.94, "optB88-vdW": -1.05, "HSE06-D3(BJ)": -1.1, "ωB97M-V": -1.04, "spread": "0.16 eV (16%)"}, "desorption_barrier_of_the_by_product_eV": {"r²SCAN+rVV10": 0.32, "rev-vdW-DF2": 0.3, "optB88-vdW": 0.4, "HSE06-D3(BJ)": 0.35, "ωB97M-V": 0.34, "spread": "0.10 eV (31%)"}, "vibrations": "calculated", "log10_prefactor_per_second_at_250_C": 11.7}, "other_reactions": [{"equation": "Ge–H* + SiMe₃(NMe₂) → Ge–SiMe₃* + HNMe₂", "r²SCAN+rVV10": {"reaction_energy_with_the_by_product_in_the_gas_eV": -0.05}}]}, "SiO₂": {"whole_molecule": {"held_by": "1 hydrogen bond between its N and the face's H", "shortest_distances_Å": {"its N to the face's H": 1.61}, "its_most_stretched_bond": "Si–N, by 3%", "bader_charge_of_the_bound_molecule_e": 0.12, "binding_energy_eV": {"r²SCAN+rVV10": -1.08, "rev-vdW-DF2": -1.06, "optB88-vdW": -1.3, "HSE06-D3(BJ)": -1.18, "ωB97M-V": -1.06, "spread": "0.24 eV (22%)"}, "vibrations": "calculated", "desorption": {"log10_prefactor_per_second_at_250_C": 18.4, "log10_rate_constant_per_second": {"r²SCAN+rVV10": [6.5, 8.8, 10.3], "rev-vdW-DF2": [6.8, 9.0, 10.5], "optB88-vdW": [4.0, 6.7, 8.6], "HSE06-D3(BJ)": [5.4, 7.9, 9.6], "ωB97M-V": [6.9, 9.1, 10.6], "spread": [2.9, 2.4, 2.0]}}}, "fastest_reaction_by_r²SCAN+rVV10_at_250_C": {"equation": "O–H* + SiMe₃(NMe₂) → O–SiMe₃* + HNMe₂", "doubts": ["Some of these results are doubtful; see the notes after them."], "sort": "exchange of its NMe₂ with the face's O–H", "lengths_at_its_top_Å": {"O–H, parting": 2.16, "H–N, forming": 1.02, "Si–O, forming": 1.93}, "reaction_energy_with_the_by_product_in_the_gas_eV": {"r²SCAN+rVV10": -0.99, "rev-vdW-DF2": -0.92, "optB88-vdW": -1.02, "HSE06-D3(BJ)": -1.01, "ωB97M-V": -1.0, "spread": "0.10 eV (10%)"}, "desorption_barrier_of_the_by_product_eV": {"r²SCAN+rVV10": 0.51, "rev-vdW-DF2": 0.47, "optB88-vdW": 0.66, "HSE06-D3(BJ)": 0.54, "ωB97M-V": 0.54, "spread": "0.19 eV (37%)"}, "vibrations": "calculated", "log10_prefactor_per_second_at_250_C": 12.1, "notes_on_the_results": {"doubts": ["An approximate top stands in for its transition state, so its rate is rough.", "Its top is a saddle that a separate search of ours found, and wasn't converged again here."]}}}}, "inhibitor_layers": {"hydroxylated SiGe": {"form": "a layer of SiC₃H₉ from SiMe₃(NMe₂), held by Si–O bonds, in place of some of the face's H (SiMe₃(NMe₂) + H* → SiC₃H₉* + C₂H₇N)", "molecules_in_the_cell": 4, "molecules_per_nm2": 3.3, "height_Å": 3.6, "bonds_to_the_face": {"Si–O": {"for_each_molecule": 1.0, "mean_Å": 1.66}}, "share_of_the_face_hidden_from_above": 0.88, "widest_opening_from_above_Å": 1.4, "widest_opening_with_one_missing_Å": 4.2, "energy_of_adding_the_first_eV": {"r²SCAN+rVV10": -1.09, "rev-vdW-DF2": -0.98, "optB88-vdW": -1.1, "HSE06-D3(BJ)": -1.16, "ωB97M-V": -1.12, "spread": "0.18 eV (17%)"}}, "SiO₂": {"form": "a layer of SiC₃H₉ from SiMe₃(NMe₂), held by Si–O bonds, in place of some of the face's H (SiMe₃(NMe₂) + H* → SiC₃H₉* + C₂H₇N)", "molecules_in_the_cell": 4, "molecules_per_nm2": 2.8, "height_Å": 3.1, "bonds_to_the_face": {"Si–O": {"for_each_molecule": 1.0, "mean_Å": 1.67}}, "share_of_the_face_hidden_from_above": 0.79, "widest_opening_from_above_Å": 3.2, "widest_opening_with_one_missing_Å": 5.1, "face's_protons_left_in_the_cell": {"O–H": 2}, "energy_of_adding_the_first_eV": {"r²SCAN+rVV10": -1.06, "rev-vdW-DF2": -0.97, "optB88-vdW": -1.11, "HSE06-D3(BJ)": -1.12, "ωB97M-V": -1.06, "spread": "0.15 eV (14%)"}, "loss_by_heat": {"equation": "C₃H₉OSi* + H* → C₃H₁₀OSi", "doubts": ["Some of these results are doubtful; see the notes after them."], "reaction_energy_with_the_by_product_in_the_gas_eV": {"r²SCAN+rVV10": 2.16, "rev-vdW-DF2": 1.95, "optB88-vdW": 2.21, "HSE06-D3(BJ)": 2.31, "ωB97M-V": 2.17, "spread": "0.36 eV (17%)"}, "vibrations": "calculated and estimated", "log10_rate_per_molecule_per_second": {"r²SCAN+rVV10": [-5.6, -1.4, 1.1], "rev-vdW-DF2": [-3.7, -0.4, 1.9], "optB88-vdW": [-6.0, -1.5, 1.2], "HSE06-D3(BJ)": [-7.2, -2.5, 0.2], "ωB97M-V": [-5.7, -1.7, 0.8], "spread": [3.5, 2.1, 1.7]}, "notes_on_the_results": {"doubts": ["Its top has no imaginary vibration among the atoms that were moved, so it's very flat, or needs more of the face to move.", "A path with a saddle 0.28 eV lower was passed over, for its poorer product or its other stages.", "The step C₃H₉OSi* + H* → C₃H₁₀OSi uses up a cell's 2 remaining acidic H, so by itself it can take at most 2 of its 4 molecules, and only thins the layer.", "The layer is crowded, in that its weakest molecule gains 0.4 eV less than a lone one in r²SCAN+rVV10. Any one molecule's loss can relieve that, so a fast loss may only thin the layer."]}}, "loss_by_H₂": {"equation": "C₃H₉Si* + H₂ → C₃H₁₀Si + H*", "doubts": ["Some of these results are doubtful; see the notes after them."], "reaction_energy_with_the_by_product_in_the_gas_eV": {"rev-vdW-DF2": 1.13, "optB88-vdW": 1.4, "HSE06-D3(BJ)": 1.21, "ωB97M-V": 1.29}, "vibrations": "calculated", "log10_rate_per_molecule_per_second": {"rev-vdW-DF2": [-24.9, -19.4, -15.7], "optB88-vdW": [-25.6, -20.0, -16.1], "HSE06-D3(BJ)": [-25.7, -16.2], "ωB97M-V": [-27.4, -21.4, -17.4]}, "notes_on_the_results": {"doubts": ["The layer is crowded, in that its weakest molecule gains 0.4 eV less than a lone one in r²SCAN+rVV10. Any one molecule's loss can relieve that, so a fast loss may only thin the layer."]}}}}, "precursor_on_a_full_layer": {"hydroxylated SiGe": {"cell": "1.22 nm², with 132 atoms in the slab and its layer, 2×2 k-points and a cutoff of 540 eV", "not_searched": ["The layer leaves no site for addition of the face's O–H to its tmm ligand and its Ru.", "No attack on the inhibitor was searched, since none of the usual sorts suits it and this precursor."], "whole_molecule": {"held_by": "no bond or hydrogen bond, going by distances", "shortest_distances_Å": {"its H to an inhibitor's H": 2.33}, "height_of_its_Ru_above_the_undisturbed_layer's_highest_heavy_atom_Å": 3.1, "binding_energy_eV": {"r²SCAN+rVV10": -0.48, "rev-vdW-DF2": -0.41, "optB88-vdW": -0.62, "HSE06-D3(BJ)": -0.48, "ωB97M-V": -0.53, "spread": "0.21 eV (44%)"}, "vibrations": "estimated", "desorption": {"log10_rate_constant_per_second": {"r²SCAN+rVV10": ["at once", "at once", "at once"], "rev-vdW-DF2": ["at once", "at once", "at once"], "optB88-vdW": [11.4, 12.6, "at once"], "HSE06-D3(BJ)": ["at once", "at once", "at once"], "ωB97M-V": [12.5, "at once", "at once"]}}}}, "SiO₂": {"note": "These take the layer as given, though r²SCAN+rVV10 doesn't show it to stay at 350 °C.", "not_searched": ["No attack on the inhibitor was searched, since none of the usual sorts suits it and this precursor."], "whole_molecule": {"held_by": "no bond or hydrogen bond, going by distances", "shortest_distances_Å": {"its O to the face's Si": 3.42}, "height_of_its_Ru_above_the_undisturbed_layer's_highest_heavy_atom_Å": 1.5, "bader_charge_of_the_bound_molecule_e": -0.02, "binding_energy_eV": {"r²SCAN+rVV10": -0.53, "rev-vdW-DF2": -0.45, "optB88-vdW": -0.72, "HSE06-D3(BJ)": -0.57, "ωB97M-V": -0.59, "spread": "0.27 eV (51%)"}, "vibrations": "estimated", "desorption": {"log10_rate_constant_per_second": {"r²SCAN+rVV10": [12.6, "at once", "at once"], "rev-vdW-DF2": ["at once", "at once", "at once"], "optB88-vdW": [10.3, 11.7, 12.6], "HSE06-D3(BJ)": [12.1, "at once", "at once"], "ωB97M-V": [11.8, 12.9, "at once"]}}}, "other_reactions": [{"equation": "O–H* + Ru(tmm)(CO)₃ → O–Ru(CO)₃(tmm·H)*", "doubts": ["Some of these results are doubtful; see the notes after them."], "r²SCAN+rVV10": {"reaction_energy_eV": 1.49}, "notes_on_the_results": {"doubts": ["At 250 °C its product mostly falls back.", "Its saddle wasn't followed down to the reactants and the products."]}}]}}, "precursor_on_a_layer_with_one_molecule_missing": {"hydroxylated SiGe": {"cell": "1.22 nm², with 120 atoms in the slab and its layer, 2×2 k-points and a cutoff of 540 eV", "not_searched": ["No attack on the inhibitor was searched, since none of the usual sorts suits it and this precursor."], "whole_molecule": {"held_by": "no bond or hydrogen bond, going by distances", "shortest_distances_Å": {"its H to an inhibitor's H": 2.15}, "height_of_its_Ru_above_the_undisturbed_layer's_highest_heavy_atom_Å": 1.0, "binding_energy_eV": {"r²SCAN+rVV10": -0.57, "rev-vdW-DF2": -0.46, "optB88-vdW": -0.74, "HSE06-D3(BJ)": -0.59, "spread": "0.28 eV (49%)"}, "vibrations": "estimated", "desorption": {"log10_rate_constant_per_second": {"r²SCAN+rVV10": [12.1, "at once", "at once"], "rev-vdW-DF2": ["at once", "at once", "at once"], "optB88-vdW": [10.0, 11.5, 12.5], "HSE06-D3(BJ)": [11.9, 13.0, "at once"]}}}, "fastest_reaction_by_r²SCAN+rVV10_at_250_C": {"equation": "O–H* + Ru(tmm)(CO)₃ → O–Ru(CO)₃(tmm·H)*", "doubts": ["Some of these results are doubtful; see the notes after them."], "sort": "addition of the face's O–H to its tmm ligand and its Ru", "lengths_at_its_top_Å": {"O–H, parting": 1.49, "H–C, forming": 1.23, "Ru–O, forming": 2.86}, "vibrations": "estimated", "log10_prefactor_per_second_at_250_C": 12.6, "notes_on_the_results": {"doubts": ["By r²SCAN+rVV10 at 250 °C its product mostly falls back, so its rate rests on the assumed further step, and would be higher if that is quicker."]}}}, "SiO₂": {"note": "These take the layer as given, though r²SCAN+rVV10 doesn't show it to stay at 350 °C.", "not_searched": ["No attack on the inhibitor was searched, since none of the usual sorts suits it and this precursor."], "whole_molecule": {"held_by": "no bond or hydrogen bond, going by distances", "shortest_distances_Å": {"its H to the face's Si": 3.04}, "height_of_its_Ru_above_the_undisturbed_layer's_highest_heavy_atom_Å": 0.5, "bader_charge_of_the_bound_molecule_e": -0.01, "binding_energy_eV": {"r²SCAN+rVV10": -0.66, "rev-vdW-DF2": -0.52, "optB88-vdW": -0.85, "HSE06-D3(BJ)": -0.64, "ωB97M-V": -0.72, "spread": "0.33 eV (50%)"}, "vibrations": "estimated", "desorption": {"log10_prefactor_per_second_at_250_C": 17.6, "log10_rate_constant_per_second": {"r²SCAN+rVV10": [11.0, 12.3, "at once"], "rev-vdW-DF2": [12.6, "at once", "at once"], "optB88-vdW": [8.8, 10.5, 11.6], "HSE06-D3(BJ)": [12.4, "at once"], "ωB97M-V": [10.4, 11.8, 12.7]}}}, "fastest_reaction_by_r²SCAN+rVV10_at_250_C": {"equation": "O–H* + Ru(tmm)(CO)₃ → O–Ru(CO)₃(tmm·H)*", "doubts": ["Some of these results are doubtful; see the notes after them."], "sort": "addition of the face's O–H to its tmm ligand and its Ru", "lengths_at_its_top_Å": {"O–H, parting": 1.6, "H–C, forming": 1.22, "Ru–O, forming": 3.1}, "vibrations": "estimated", "log10_prefactor_per_second_at_250_C": 12.5, "notes_on_the_results": {"doubts": ["By r²SCAN+rVV10 at 250 °C its product mostly falls back, so its rate rests on the assumed further step, and would be higher if that is quicker."]}}, "other_reactions": [{"equation": "Ru(tmm)(CO)₃ → Ru(tmm)(CO)₂* + CO", "r²SCAN+rVV10": {"reaction_energy_with_the_by_product_in_the_gas_eV": 1.1}}]}}, "comparison": {"about": "These are calculated steps on ideal slabs, and no forecast of whether or where a film grows, even where the methods agree. A rule that we built on such steps called 22 of 50 published cases of selective deposition rightly (44%), where always saying “no selectivity” gets 25. What follows comes from the same states as the rates above. The precursor's uptake is how often an empty site gains it for at least a second. Where the bound molecule stays that long, every collision is assumed to count, less any that a calculated saddle before that state turns back. Otherwise it's the collisions times the chance of its likeliest reaction that leaves its central atom there. It has a range where a product can fall back or carry that atom off, or where the whole molecule, if it ignored its neighbours, would fill most sites but leaves within a second, as the further step that uses that state up takes a second or no time. Where r²SCAN+rVV10 has a by-product leave within that second, its calculated exit is the further step, and gives no range. By our own criterion the inhibitor stays where a lone molecule takes the layer's form within 100 s at 100 Pa, and then can't return to the gas within a second. A form that loses an H to a metal, or an acidic one to a bare metallic nitride's N or a metal's adsorbed O (whose hop to the metal is assumed), stays instead unless it's over 0.2 eV uphill in free energy, with that H adsorbed or gone as H₂ at 0.1 Pa, and always where we lack the H's energy. The layer is then taken to be complete, unless heat removes one of its molecules, or takes one over the top of a scission on a metal (other than a β hydrogen's), within a second, which may only thin it, and the precursor then has no rate. Nor has it where a form that wouldn't last crosses such a top, or loses one of two fragments other than H, sooner than it returns to the gas. Otherwise, where no form stays the surface is taken to be clean, though a few molecules may still break there, and where only another form does, whose layer wasn't calculated, the precursor has no rate. A layer is full by our own cut-off on what a further molecule gains, and a missing molecule's site is as it was before the inhibitor came. Further bonds, cross-links and reactions of a molecule's leftover ligands are left out, and only a few sorts of loss were searched. A form that has given off a by-product is assumed not to return, though on a hydroxylated oxide it might, by taking a neighbouring OH's proton.", "the_inhibitor's_fate": {"hydroxylated SiGe": {"note": "These leave out its decomposition, which has no calculated rate.", "r²SCAN+rVV10": ["stays", "stays", "stays"], "rev-vdW-DF2": ["stays", "stays", "stays"], "optB88-vdW": ["stays", "stays", "stays"], "HSE06-D3(BJ)": ["stays", "stays", "stays"], "ωB97M-V": ["stays", "stays", "stays"]}, "SiO₂": {"r²SCAN+rVV10": ["stays", "stays", "is thinned by heat"], "rev-vdW-DF2": ["stays", "stays", "is thinned by heat"], "optB88-vdW": ["stays", "stays", "is thinned by heat"], "HSE06-D3(BJ)": ["stays", "stays", "is thinned by heat"], "ωB97M-V": ["stays", "stays", "is thinned by heat"]}}, "log10_of_the_precursor's_uptake_on_hydroxylated SiGe_over_that_on_SiO₂": {"without the inhibitor": {"r²SCAN+rVV10": [-3.2, -2.3, "-4.4 to 0.5"], "rev-vdW-DF2": ["-3.7 to -0.7", "-5.1 to 1.5"], "optB88-vdW": [-4.5, "-4.5 to -2.8", "-5.7 to 0.4"], "HSE06-D3(BJ)": [-4.3, "-3.9 to -2.4", "-5.1 to 0.4"], "ωB97M-V": [-6.2, -4.7, "-4.6 to -2.5"]}}, "at_250_C": {"the inhibitor": "By r²SCAN+rVV10, on hydroxylated SiGe the inhibitor stays, and on SiO₂ it stays. On hydroxylated SiGe no rate is given for the layer's loss by heat or H₂. On SiO₂ the inhibitor's own barrier is rough, as its top is no saddle. On SiO₂ heat removes a better-held molecule of the layer in very roughly 10^1 s (C₃H₉OSi* + H* → C₃H₁₀OSi, +2.2 eV), but that uses up the acidic H, and so only thins it. What that leaves can differ from the calculated gap. On SiO₂ one more molecule would still lower the free energy, by about 0.5 eV. On SiO₂ our full layer is denser than most measured trimethylsilyl layers on silica, so a real one may block far less.", "without the inhibitor": "By r²SCAN+rVV10, on hydroxylated SiGe the precursor is taken up by reacting (O–H* + Ru(tmm)(CO)₃ → O–Ru(CO)₃(tmm·H)*), at about 10^-6 s⁻¹. On hydroxylated SiGe part of that reaction's way has no calculated top, so the rate may be too high. On hydroxylated SiGe that reaction may have an easier way than the one that is given, so the rate may be too low. On SiO₂ the precursor is taken up by reacting (O–H* + Ru(tmm)(CO)₃ → O–Ru(CO)₃(tmm·H)*), at about 10^-4 s⁻¹. Its calculated uptake is at least tenfold faster on SiO₂ by r²SCAN+rVV10, optB88-vdW, HSE06-D3(BJ) and ωB97M-V, but left undecided between the two by rev-vdW-DF2."}}}